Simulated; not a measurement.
{"formula": "Rb2OsBr4F2", "space_group": "C2/m", "property": "band gap", "method": {"name": "HSE06, without phonons or spin–orbit coupling", "program": "our DFT code", "known_error": "In our one test on a magnet of a 4d or 5d metal HSE06's gap was about 2 eV wider than the measured one, and in 44 magnetic insulators of 3d metals it missed by 0.7 eV on average."}, "notes": ["Whether the gap is direct is judged in the zone of the magnetic cell, which is twice as large as the crystal's primitive cell and folds its bands.", "Spin–orbit coupling, which is left out, may change this gap.", "The remaining notes are on the crystal's structure and ground state.", "The magnetic orders were compared without spin–orbit coupling, which is strong on Os, and can change which is lowest.", "r²SCAN+rVV10 can choose the wrong magnetic order, or give one to a crystal that really has none."], "caution": "The crystal's structure or ground state is in some doubt; see the notes after the results.", "values": {"band_gap_eV": 2.17, "gap_type": "indirect, but nearly direct", "least_direct_gap_eV": 2.18, "band_gap_with_spin_orbit_eV": null}, "structure": {"cell": {"a": 11.827, "b": 7.356, "c": 7.308, "beta": 128.17}, "sites": [["Rb", "4i", 0.2507, 0, 0.6973], ["Os", "2a", 0, 0, 0], ["Br", "8j", 0.0339, 0.2404, 0.7947], ["F", "4i", 0.2015, 0, 0.2546]], "relaxed_in": "r²SCAN+rVV10", "starting_structure": "a calculated one from the Alexandria database"}, "ground_state": {"method": "r²SCAN+rVV10", "program": "our DFT code", "energy_above_hull_meV_per_atom": 8, "band_gap_eV": 0.98, "band_gap_with_spin_orbit_eV": 0.96, "magnetic_order": "antiferromagnetic"}, "repeats": [{"of": "relaxation and ground state", "report": ["Where the record gives no value, any figure that this repeat has for it isn't a value either.", "VASP relaxed Rb₂OsBr₄F₂ again in r²SCAN+rVV10, from our DFT code's structure but with its own starting spins, with VASP's own PAW files and energies of the elements. Our DFT code's values are in brackets.", "It has space group C2/m, with a = 11.856 Å (11.827 Å), b = 7.366 Å (7.356 Å), c = 7.317 Å (7.308 Å), β = 128.14° (128.17°), and no atom shifted by more than 0.004 Å within the cell.", "Formation energy: −1.580 eV per atom (−1.569).", "Volume: 27.92 Å³ per atom (27.77).", "Gap in HSE06: 2.12 eV (2.17).", "Gap in r²SCAN+rVV10: 0.97 eV (0.98).", "Net moment: 2.00 μB per formula unit (0.00).", "Largest site moment: 0.97 μB (0.96).", "Magnetism: undecided, since the lowest states are too close to rank with confidence. One has opposed spins and no net moment, and the results here are for another, which is ferromagnetic, with a net moment of 2.00 μB per formula unit (μ₀M = 0.093 T). The moments within atomic spheres, whose radii are about 0.4 of each atom's shortest bond and so grow with it, are Os 0.97, F 0.13 μB.", "No state is clearly lower than this one, of those found from seven collinear starts. On the structure relaxed from parallel spins, rougher runs with fewer k-points give the states these energies in meV per Os, by the share of Os–Os pairs that are opposed: all at 6.98 Å, none at 7.32 Å and none at 7.37 Å, −11.9; half at 6.98 Å, all at 7.32 Å and none at 7.37 Å, −3.7; half at 6.98 Å, all at 7.32 Å and all at 7.37 Å, −1.7; half at 6.98 Å, none at 7.32 Å and all at 7.37 Å, −0.5; parallel, 0. With the full k-points, and relaxed only where that promised a gain, the best other state lies 1.0 meV per Os lower. That is within these runs' error, and here parallel spins are shown. The gap depends on the order: in r²SCAN+rVV10 and on the same k-points, the other state, with opposed spins and no net moment, has a gap that is 0.08 eV wider. The list leaves out the state without moments, which lies at +957.", "The rougher runs and the final ones disagree by far more than their k-points explain, so they probably reached different fillings of the orbitals. So the differences from parallel spins in the list aren't couplings of the spins and aren't counted as such, and the order is in doubt."], "run_times": {"this_calculation": ["The learned potential PET-OMat, finite-difference Hessian to precondition DFT's relaxation (9 atoms): 9 s on 4 vCPUs (AMD EPYC)."]}}], "notes_on_the_results": {"notes": ["HSE06 with spin–orbit coupling isn't set up here for magnets. The change that the coupling makes in r²SCAN+rVV10 would leave a gap of 2.15 eV, but what it does to this partly filled shell there needn't hold in HSE06.", "The remaining notes are on the crystal's structure and ground state.", "By the formula's charges, its Os has four 5d electrons, and in an octahedron spin–orbit coupling usually leaves such an ion with no moment (J = 0). So the real crystal may well have no moments on Os, and no order of them. In our tests K₂OsBr₆ and Ba₂YIrO₆ kept their moments even with the coupling, though both are really non-magnetic (Warzanowski et al., doi:10.1103/PhysRevB.108.125120, 2023; and Hammerath et al., arXiv:1707.06027, 2017)."]}, "run_times": {"this_property": ["Our DFT code, HSE06 single point with band energies (18 atoms, 3×3×3 k-mesh, bands at 7 k-points, spin-polarised): 72 s on 16 vCPUs (Intel Xeon)."]}}